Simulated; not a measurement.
{"molecule": "O2CH", "what": "The cross section and rate for the ionisation of the neutral radical of the formato ligand by electrons, with its polarisability, in the gas", "formula": "CHO2", "smiles": "[O]C=O", "about": "Each species is calculated as one molecule in vacuum, in its lowest form found. Molecules are chosen to fill series, and some have never been made.", "method": {"structure": "The lowest form found of the neutral, a doublet, from starts that the learned potential OrbMol-v2 proposed. It was relaxed in ωB97X-D3(BJ), in PySCF.", "cross_section": "The binary-encounter-Bethe (BEB) model of Kim and Rudd (Phys. Rev. A 50, 3954), a formula with no fitted constant, on the binding and kinetic energies of Hartree–Fock orbitals from PySCF 2.15.1. Those are in def2-TZVP. The level with the largest share (99%) of the orbital that ωB97X-D3(BJ)'s ion lacks is moved to ωB97M-V's vertical ionisation energy, as is any that lies above that, and the others keep Hartree–Fock's energies, which are often too deep. The rates depend strongly on those levels, so they're rougher than the peak. It's the total over all the ions that a collision gives, but leaves out excitation followed by autoionisation. Orbitals of like energies are listed together.", "on_G₀W₀'s_levels": "The same sum, on ωB97X-D3(BJ)'s orbitals in that basis, with their binding energies from PySCF's G₀W₀ (density-fitted, by analytic continuation), and with no level moved. Each estimates a band of the photoelectron spectrum, without spin–orbit coupling, though beyond about 20 eV a real band often breaks up into satellites. Levels that DFT puts deeper than 40 eV only keep DFT's energies, and are marked so. A level's make-up is Löwdin's, in the free atoms' orbitals. Each spin has levels of its own, which only roughly stand for the ion's multiplets.", "dipole_and_polarisability": "ωB97M-V without its VV10 term, in PySCF, with all electrons in x2c-TZVPPall and diffuse functions. The polarisability is the electronic part alone, from the dipole in small static fields."}, "checks_against_measurements": ["On 13 measured peak cross sections of main-group molecules (etchants, CO2 and halides of Si, Ga, Ge and Sn), BEB on Hartree–Fock's levels is off by a mean of 1.54 Å² (20.6%), and it misses the limits that were set beforehand (20% in values, 50% in their differences, and 85% of those with the right sign). Its mean signed error is -9.8%, and its largest is 3.71 Å². Its differences between related molecules are 38% off, and 10 of the 11 that are clearly not zero have the right sign. On those 13, BEB on G₀W₀'s levels is off by 22.7%, and misses the limits too. On 7 more (alcohols, oxides of nitrogen and C2H2), which are too few to judge, the two are off by 12.5% and 20.6%, or 16.1% and 19.5% with a rough value for SiMe4.", "The rates, and the cross sections away from the peak, aren't checked.", "On 240 measured photoelectron bands up to 20 eV, of 50 small closed-shell molecules with no metal (matched in order), G₀W₀ is off by a mean of 0.24 eV (1.6%) and at most 1.0 eV, which passes the limit of 3% that was set beforehand. On 58 measured first bands of closed shells, many with heavy atoms, G₀W₀ is off by a mean of 0.15 eV (1.3%) and at most 0.5 eV, which passes the limit of 3% that was set beforehand. Radicals' aren't checked.", "On 16 measured polarisabilities (of hydrides, halides, three metallocenes and OsO4), ωB97M-V is off by a mean of 0.31 Å³ (3.6%), which passes the limit of 6% that was set beforehand, as do its trends. It had no case like this one, so this counts as unchecked."], "doubts": ["Some of these results are doubtful; see the notes after them."], "vertical_ionisation_energy_eV": {"ωB97M-V": 11.91, "PBE0-D3(BJ)": 11.86, "r²SCAN-D4": 11.87, "B2GP-PLYP-D3(BJ)": 12.0, "CCSD(T)": 12.03}, "Hartree–Fock_orbitals_[binding_eV,kinetic_eV,electrons]": [[13.1, 59.9, 2, "moved to the ionisation energy"], [14.0, 61.3, 1], [14.3, 59.0, 1], [17.0, 63.1, 1], [18.2, 50.5, 1], [18.5, 65.0, 1], [19.1, 55.7, 1], [19.6, 65.5, 1], [19.7, 48.9, 1], [21.6, 61.7, 1], [22.6, 60.9, 1], [24.3, 57.1, 1], [37.1, 76.1, 1], [38.6, 76.8, 1], [39.8, 70.4, 1], [42.0, 76.0, 1], [310.6, 436.0, 2], [561.6, 794.5, 4]], "BEB_cross_section_Å²": {"12 eV": 0.005, "15 eV": 0.218, "20 eV": 0.77, "30 eV": 2.11, "50 eV": 3.56, "70 eV": 4.13, "100 eV": 4.33, "200 eV": 3.81, "500 eV": 2.42, "1000 eV": 1.52}, "its_peak": {"eV": 101, "Å²": 4.33}, "BEB_rate_coefficient_for_Maxwellian_electrons_m³_per_s": {"kT = 2 eV": {"value": 3e-17, "with_the_methods'_highest_and_lowest_ionisation_energies": [2.8e-17, 3e-17]}, "kT = 3 eV": {"value": 3.4e-16, "with_the_methods'_highest_and_lowest_ionisation_energies": [3.3e-16, 3.4e-16]}, "kT = 5 eV": {"value": 3e-15, "with_the_methods'_highest_and_lowest_ionisation_energies": [2.9e-15, 3e-15]}, "kT = 10 eV": {"value": 2e-14, "with_the_methods'_highest_and_lowest_ionisation_energies": [2e-14, 2.1e-14]}}, "on_G₀W₀'s_levels": {"G₀W₀_levels_[binding_eV,kinetic_eV,electrons,make-up]": [[12.1, 62.7, 2, "86% O 2p"], [13.0, 65.4, 1, "98% O 2p"], [13.4, 65.6, 1, "96% O 2p"], [14.5, 68.3, 1, "86% O 2p"], [16.8, 49.5, 2, "62% O 2p, 36% C 2p"], [16.8, 69.4, 1, "73% O 2p"], [17.4, 70.1, 1, "74% O 2p"], [17.9, 54.6, 1, "56% O 2p, 24% C 2p"], [18.6, 59.0, 1, "62% O 2p"], [20.4, 54.4, 1, "26% O 2p, 22% C 2p"], [21.4, 52.0, 1, "28% O 2p, 23% C 2p"], [32.3, 78.1, 1, "62% O 2s, 32% C 2p"], [33.2, 79.3, 1, "61% O 2s, 29% C 2p"], [34.4, 70.9, 1, "56% O 2s, 28% C 2s"], [35.4, 73.1, 1, "60% O 2s, 24% C 2s"], [284.2, 435.4, 2, "99% C 1s", "DFT's"], [524.8, 793.8, 4, "100% O 1s", "DFT's"]], "BEB_cross_section_Å²": {"15 eV": 0.25, "20 eV": 1.0, "30 eV": 2.56, "50 eV": 4.16, "70 eV": 4.74, "100 eV": 4.92, "200 eV": 4.28, "500 eV": 2.7, "1000 eV": 1.69}, "its_peak": {"eV": 97, "Å²": 4.92}, "BEB_rate_coefficient_for_Maxwellian_electrons_m³_per_s": {"kT = 2 eV": 3.4e-17, "kT = 3 eV": 4.1e-16, "kT = 5 eV": 3.7e-15, "kT = 10 eV": 2.5e-14}, "agreement": "Its first level, at 12.02 eV, is 1% above ωB97M-V's vertical ionisation energy. Its peak is 14% above that on Hartree–Fock's levels, and its rate at kT = 3 eV is 20% above theirs."}, "in_ωB97M-V": {"dipole_moment_D": 1.89, "mean_polarisability_Å³": 3.48}, "atoms_in_ωB97X-D3(BJ)_Å": "O 0.000 0.000 0.000; C -1.182 0.111 -0.118; O -2.212 -0.648 -0.107; H -1.699 1.114 -0.299", "notes_on_the_results": {"doubts": ["In ωB97M-V, O2CH⁺ at the neutral's structure is a mixture of spins (⟨S²⟩ is 0.93, against 0.00 for a pure singlet), and no energy is corrected for that."]}, "run_times": ["ωB97X-D3(BJ) relaxations of a neutral species, with its vibrations, and its single points in four functionals and with spin–orbit coupling, and its ions at that structure, its Hartree–Fock orbitals and its dipole in small fields, in PySCF (4 atoms): 156 s on 4 vCPUs (AMD EPYC).", "ωB97X-D3(BJ) single points of a neutral and its cation, with the neutral's Hartree–Fock orbitals and G0W0 levels, in PySCF (4 atoms): 17 s on 4 vCPUs (AMD EPYC)."]}